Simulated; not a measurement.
{"formula": "Ti2CoRhSb2", "space_group": "Pm", "property": "Mössbauer parameters", "of": {"nucleus": "121Sb"}, "method": {"name": "r²SCAN", "program": "dft", "known_error": "In our tests its isomer shifts missed 16 measured ones by 0.5 mm/s on average, and its quadrupole couplings missed 83 measured ones of various elements, three of them Sb's, by 10% in the median."}, "notes": ["The parameters are for atoms at rest. Velocities are for the γ ray of 37.13 keV. The coupling is eQVzz, for the ground level's tabulated quadrupole moment Q of −543 mb (Stone, IAEA, INDC(NDS)-0833, 2021). A site's number counts its element's sites in the structure's order.", "The isomer shift is against InSb, from the density at the nucleus by a straight line that is fitted to the measured shifts of 16 sites. In our tests that line put InSb itself at +0.47 mm/s, and not at zero. How well it ranks similar crystals hasn't been tested.", "Spin–orbit coupling is left out, which can move the gradients at and beside Sb. In our tests it moved some heavy elements' by next to nothing, and Bi's in Bi₂Se₃ by over half.", "Where the asymmetry is near 1, the signs and Vzz's axis say little.", "The remaining notes are on the crystal's structure and ground state.", "r²SCAN puts the magnetic metals Cr, Fe and Co too low in energy beside many of their compounds, so one that has been made can seem unstable, most of all where that element is among its competing phases."], "caution": "The crystal's structure or ground state is in some doubt; see the notes after the results.", "values": {"sites": {"Sb1": {"isomer_shift_mm_per_s": 2.72, "quadrupole_coupling_mm_per_s": -0.7, "Vzz_1e21_V_per_m2": 1.6, "asymmetry": 0.04, "Vzz_axis": "towards a neighbouring Co"}, "Sb2": {"isomer_shift_mm_per_s": 2.91, "quadrupole_coupling_mm_per_s": 0.47, "Vzz_1e21_V_per_m2": -1.08, "asymmetry": 0.86, "Vzz_axis": "along c (towards a neighbouring Rh)"}, "Sb3": {"isomer_shift_mm_per_s": 2.78, "quadrupole_coupling_mm_per_s": 0.51, "Vzz_1e21_V_per_m2": -1.16, "asymmetry": 0.48, "Vzz_axis": "along c (towards a neighbouring Co)"}, "Sb4": {"isomer_shift_mm_per_s": 2.8, "quadrupole_coupling_mm_per_s": -0.33, "Vzz_1e21_V_per_m2": 0.75, "asymmetry": 0.55, "Vzz_axis": "along c (towards a neighbouring Co)"}, "Sb5": {"isomer_shift_mm_per_s": 2.86, "quadrupole_coupling_mm_per_s": 0.53, "Vzz_1e21_V_per_m2": -1.21, "asymmetry": 0.49, "Vzz_axis": "towards a neighbouring Co"}, "Sb6": {"isomer_shift_mm_per_s": 2.82, "quadrupole_coupling_mm_per_s": 0.34, "Vzz_1e21_V_per_m2": -0.78, "asymmetry": 0.41, "Vzz_axis": "at 83° to its shortest bond (to Co)"}, "Sb7": {"isomer_shift_mm_per_s": 2.63, "quadrupole_coupling_mm_per_s": -0.57, "Vzz_1e21_V_per_m2": 1.3, "asymmetry": 0.39, "Vzz_axis": "towards a neighbouring Rh"}, "Sb8": {"isomer_shift_mm_per_s": 2.89, "quadrupole_coupling_mm_per_s": 0.18, "Vzz_1e21_V_per_m2": -0.41, "asymmetry": 0.35, "Vzz_axis": "at 58° to its shortest bond (to Co)"}}, "mean_isomer_shift_mm_per_s": 2.8}, "structure": {"cell": {"a": 7.336, "b": 4.224, "c": 14.042, "beta": 99.83}, "sites": [["Ti", "1a", 0, 0, 0], ["Ti", "1a", 0.2436, 0, 0.7512], ["Ti", "1a", 0.492, 0, 0.5024], ["Ti", "1a", 0.7458, 0, 0.2432], ["Ti", "1b", 0.0031, 0.5, 0.5034], ["Ti", "1b", 0.2449, 0.5, 0.2435], ["Ti", "1b", 0.4998, 0.5, 0.0028], ["Ti", "1b", 0.7563, 0.5, 0.7546], ["Co", "1a", 0.1854, 0, 0.5651], ["Co", "1a", 0.6863, 0, 0.0624], ["Co", "1a", 0.9398, 0, 0.8156], ["Co", "1b", 0.1857, 0.5, 0.0611], ["Rh", "1a", 0.4317, 0, 0.3087], ["Rh", "1b", 0.4362, 0.5, 0.8147], ["Rh", "1b", 0.6861, 0.5, 0.5661], ["Rh", "1b", 0.9354, 0.5, 0.3092], ["Sb", "1a", 0.1234, 0, 0.3808], ["Sb", "1a", 0.3706, 0, 0.1181], ["Sb", "1a", 0.6344, 0, 0.8791], ["Sb", "1a", 0.8828, 0, 0.6307], ["Sb", "1b", 0.1179, 0.5, 0.878], ["Sb", "1b", 0.3641, 0.5, 0.6248], ["Sb", "1b", 0.6231, 0.5, 0.3758], ["Sb", "1b", 0.8721, 0.5, 0.1183]], "relaxed_in": "r²SCAN", "starting_structure": "a calculated one from the Open Quantum Materials Database"}, "ground_state": {"method": "r²SCAN", "program": "dft", "energy_above_hull_meV_per_atom": 13, "magnetic_order": "none"}, "notes_on_the_results": {"notes": ["By Löwdin's projections, Sb1's valence shell holds 1.54 s and 3.77 p electrons, of which the p orbital along the axis of Vzz holds 1.25 electrons, and the two across it 1.26 each on average; Sb5's valence shell holds 1.54 s and 3.82 p electrons, of which the p orbital along the axis of Vzz holds 1.28 electrons, and the two across it 1.27 each on average; Sb7's valence shell holds 1.53 s and 3.73 p electrons, of which the p orbital along the axis of Vzz holds 1.24 electrons, and the two across it 1.25 each on average. These counts move charge from anions to cations, so they compare only between sites with like neighbours, and to about 0.03 electron. In our tests an imbalance of under 0.2 electron followed the gradient poorly. In a few test crystals an s electron was worth about −19 mm/s of shift, and a p electron +1.", "The remaining notes are on the crystal's structure and ground state.", "Without spin–orbit coupling, a narrow gap in r²SCAN of a compound of Sb, Te, Hg or Tl can be too wide as well as too narrow."]}, "run_times": {"this_property": ["r²SCAN single point with electric field gradients (24 atoms, 100 k-points): 59 s on 16 vCPUs (AMD EPYC).", "r²SCAN single point (24 atoms, 100 k-points): 82 s on 16 vCPUs (AMD EPYC).", "Together these used 38 vCPU-minutes."]}}